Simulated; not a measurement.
{"title": "HF splitting its H–F bond, from starts over Ta and N, on bare cubic TaN(100), distorted", "sort": "an etchant's dissociation", "process": "chemical etching, by neutral molecules or atoms in a vacuum, with no ions, light or solvent", "equation": "the surface + HF(g) → F (on 1 Ta) + H (on 1 N)", "notation": "A star marks an atom that is bound to the rest of the solid, a dot a dangling bond, and (g) one molecule or atom in the gas.", "surface": "bare cubic TaN(100), distorted.", "molecules": ["HF, hydrogen fluoride"], "series": [{"series": "A molecule parts over two of the surface's atoms (the proton's relay: none; the surface: bare cubic TaN(100), distorted; the atoms to which its halves are drawn: Ta and N)", "what_changes": "the etchant", "here": "HF"}, {"series": "A molecule parts over two of the surface's atoms (the etchant: HF; the proton's relay: none; the atoms to which its halves are drawn: a cation and N)", "what_changes": "the surface and its site", "here": "bare cubic TaN(100), distorted; Ta and N"}], "method": {"slab": "The slab was cut from the bulk crystal, with 3 atomic layers. The lowest is held at the bulk's places. The best arrangements from annealing with the learned potential PET-MAD-S were at most 0.01 eV lower in DFT. For this record DFT relaxed all but the 32 held atoms of the slab's 96 (Ta₄₈N₄₈), in a periodic cell of 12.41 by 12.41 Å at 90° (1.54 nm²) that is 20 Å high.", "dft": "Plane-wave PAW DFT, with a cutoff of 570 eV (around which the plane waves fade out), a 3×3 mesh of k-points centred on Γ, Gaussian smearing of 0.2 eV and a dipole correction. Each gas is one molecule in a box, at the same cutoff. Structures were converged on r²SCAN+rVV10's own forces, to 0.03 eV/Å unless a doubt says otherwise, by our optimiser, in which a learned potential only chooses the next point. Each energy is then a single point with a search for lower electronic states, magnetic ones included. The values in rev-vdW-DF2 and RPBE are such single points on r²SCAN+rVV10's structures, and not those methods' own minima or saddles. RPBE has no dispersion term, so can put a state that dispersion binds, as it does a large adsorbed molecule, far too high.", "search": "Paths were searched with the potential PET-MAD (PET-MAD-S 1.6, learned from r²SCAN without spin), with D3(BJ) added. From 4 choices of reacting atoms it relaxed 98 poses with the bonds half made, tried to climb from 4 of them to saddles, and drove the bonds from 10 other starts, and found 14 paths, repeats included. One of the lowest paths was then tried in DFT. A lower path, or another reaction altogether, may exist. Any barrier between the gas and the path's start wasn't searched for in DFT. Beside those counts, a second search from 24 new starts, with another learned potential, offered DFT one further path.", "zero_point_terms": "They are harmonic, from the vibrations of 12 atoms at and around the reacting bonds, with all the others held.", "warnings": "The optimiser's points go through the program's interface for dynamics, which can warn of a trajectory's energy whenever the search jumps to an unrelated structure. A real change of electronic state at a given structure shows against its single point, and is then listed as a doubt."}, "known_errors": ["This sort of step hasn't been checked against measurements. Where 17 saddles from the same search were set against experiments, mostly for small molecules on silicon and metals, r²SCAN+rVV10's energy from the gas was off by 0.38 eV on average (70% of their mean size), and too low in 16. In a related check of 14 measured bonds of H, O, Cl and I atoms to metals, r²SCAN+rVV10 overbound by a mean 12% (28% in the four with a halogen), where RPBE erred by 5%.", "In a random 44 steps with a whole barrier, a harder search from another seed moved that by a mean 0.04 eV (3%), and lowered no highest saddle by over 0.05 eV, but in two it found only a barrier 0.3 or 0.5 eV (5 or 48%) higher. Of eight with a partial or stray path, it lowered one by 1.05 eV (75% of those barriers' mean). Of 11 with no barrier, it gave a saddle in one. ", "Energies are electronic ones, extrapolated to no smearing, with no zero-point, thermal or entropy terms and no spin–orbit coupling. They hold for this slab and coverage, and the slab's size wasn't varied for this case."], "doubts": ["Real cubic TaN has vacancies. This perfect, thin slab distorts, which lifts one top N in four and lowers the energy by about 0.17 eV for each top Ta. That pattern is this cell's, not a measured one, and an adsorbate can change it.", "Some of these results are doubtful; see the notes after them."], "reacting_bonds": {"mechanism_searched": "The molecule's F is drawn towards Ta, but may end elsewhere. Its H is drawn towards N, but may end elsewhere.", "site_and_mechanism": "over two bonded atoms", "bonds_to_break": ["F97–H98"], "pairs_that_the_search_drew_together": ["Ta65–F97", "N81–H98"]}, "outcome": "No barrier was found along this path. DFT followed it downhill to the reacted state. It starts 0.03 eV below the reactants apart, with the gas's nearest atom 3.5 Å from one of the surface's. The lowest product found is another form of F (on 1 Ta) + H (on 1 N).", "values": [{"quantity": "barrier from the path's start to its end", "definition": "No saddle was found, in r²SCAN+rVV10. The other methods didn't test that.", "eV": {"r²SCAN+rVV10": 0.0}}, {"quantity": "reaction energy", "definition": "The energy of the path's end less that of the reactants apart. It's negative where the step releases energy. The product is the minimum in which this path ends, and may not be the lowest.", "eV": {"r²SCAN+rVV10": -1.65, "rev-vdW-DF2": -1.2, "RPBE": -0.73}, "agreement": "The slab's 2 methods with dispersion agree on the sign, and span 0.45 eV, or 27% of r²SCAN+rVV10's value. RPBE, without dispersion, has the same sign as r²SCAN+rVV10.", "zero_point_term_to_add_eV": {"r²SCAN+rVV10": 0.1}}, {"quantity": "reaction energy to the lowest product found", "definition": "The energy of the same bond's splitting, to the lowest product found, which DFT met as it tried other paths and adsorbed forms, and relaxed again. No path to that product was calculated. This case's series take this value. Its route or site: over two bonded atoms. In it Ta65 is bonded to F97, N81, N96, N84, N49 and N93; N93 is bonded to H98, Ta78, Ta77, Ta66 and Ta65; F97 is bonded to Ta65; H98 is bonded to N93. The lowest product also has Ta34–N93 parted, which its energy includes.", "eV": {"r²SCAN+rVV10": -2.27, "rev-vdW-DF2": -1.99, "RPBE": -1.72}, "agreement": "The slab's 2 methods with dispersion agree on the sign, and span 0.28 eV, or 12% of r²SCAN+rVV10's value. RPBE, without dispersion, has the same sign as r²SCAN+rVV10."}], "notes": ["In rev-vdW-DF2 the atoms' moments differ much from r²SCAN+rVV10's in the surface before the step and the path's end.", "In RPBE the atoms' moments differ much from r²SCAN+rVV10's in the surface before the step and the path's end."], "states": {"about": "All of these are r²SCAN+rVV10's, unless a key names another method. An atom's number is its place in the cell, and a bonded neighbour is any atom within about 1.3 times the sum of the covalent radii, which at a saddle can be a mere contact. Energies count from the surface before the step, with any arriving gas far away. Stiff vibrations are the harmonic ones above 1300 cm⁻¹, of the atoms around the reacting bonds alone. Atoms' moments are Hirshfeld's. Where a molecule has no bound empty level, its LUMO is a state of its box. A d band's centre is taken from 10 eV below the Fermi level to 5 eV above. The dipole is the whole cell's, and is positive where its positive end is on top.", "in_order": [{"state": "the surface before the step", "is": "a minimum", "bonded_neighbours_Å": {"Ta65": "N49 2.13, N81 2.15, N84 2.21, N93 2.26, N96 2.31", "N81": "Ta70 2.15, Ta69 2.15, Ta65 2.15, Ta66 2.15, Ta38 2.69"}, "bader_charges_e": {"Ta65": 1.81, "N81": -1.67}, "moments_muB": {"cell": 0.12, "Ta65": 0.01, "N81": 0.0}, "work_function_eV": 3.34, "d_band_centres_from_the_fermi_level_eV": {"Ta65": -0.02}, "dipole_e_Å": 0.33}, {"state": "the arriving gas", "is": "a molecule of HF", "lengths_Å": {"F97–H98": 0.92}, "stiff_vibrations_per_cm": [4095], "bonded_neighbours_Å": {"F97": "H98 0.92", "H98": "F97 0.92"}, "bader_charges_e": {"F97": -0.72, "H98": 0.72}, "homo_lumo_gap_eV": {"r²SCAN+rVV10": 9.73}}, {"state": "the path's start", "is": "no minimum, but the point from which DFT's free relaxation began, as the potential's search placed it", "energy_eV": -0.03, "lengths_Å": {"F97–H98": 0.92, "Ta65–F97": 3.57, "N81–H98": 3.46}}, {"state": "the path's end", "is": "a minimum", "energy_eV": -1.65, "lengths_Å": {"F97–H98": 2.16, "Ta65–F97": 1.94, "N81–H98": 1.03}, "stiff_vibrations_per_cm": [3335], "bonded_neighbours_Å": {"Ta65": "F97 1.94, N96 2.12, N49 2.22, N84 2.22, N93 2.25, N81 2.44", "N81": "H98 1.03, Ta38 2.33, Ta70 2.38, Ta69 2.39, Ta65 2.44, Ta66 2.48", "F97": "Ta65 1.94", "H98": "N81 1.03"}, "bader_charges_e": {"Ta65": 2.15, "N81": -1.68, "F97": -0.73, "H98": 0.4, "sum over the atoms from the gas": -0.34}, "moments_muB": {"cell": 0.8, "Ta65": 0.01, "N81": 0.0, "F97": 0.0, "H98": 0.0}, "work_function_eV": 3.58, "dipole_e_Å": 0.14, "other_bonds_since_the_reactants": "Ta35–N94, Ta41–N88 and Ta43–N86 parted"}]}, "structures": {"about": "Positions in Å of the reacting groups and the atoms that hold them, with the vacuum along +z. The minima and saddles are r²SCAN+rVV10's. The slab is periodic in its plane, so two bonded atoms may be printed a cell apart.", "the path's start": "Ta38 6.35 6.15 8.16; N49 4.52 4.89 8.10; Ta65 4.67 4.58 10.19; Ta66 4.60 7.82 10.20; Ta69 7.76 4.65 10.19; Ta70 7.84 7.75 10.18; N81 6.20 6.22 10.44; N84 6.22 3.07 10.49; N93 3.14 6.19 10.50; N96 3.08 3.13 10.60; F97 5.18 4.93 13.70; H98 5.55 5.77 13.81", "the path's end": "Ta38 6.41 6.21 8.12; N49 4.67 4.86 8.16; Ta65 4.53 4.52 10.35; Ta66 4.51 7.95 10.24; Ta69 7.92 4.51 10.20; Ta70 7.93 7.92 10.22; N81 6.28 6.22 10.44; N84 6.22 3.07 10.39; N93 3.09 6.25 10.37; N96 3.01 3.07 10.68; F97 4.75 4.76 12.27; H98 6.16 6.18 11.46"}, "notes_on_the_results": {"doubts": ["The program warned of the electronic state or energy of the lowest product (changed order).", "By the path's end, Ta35–N94, Ta41–N88 and Ta43–N86 parted too. The search didn't ask for that, and the energies include it.", "The program warned of the electronic state or energy of the path's start (changed order, density in vacuum, unconfirmed state).", "The program warned of the electronic state or energy of the path's end (changed order, unconfirmed state)."]}, "run_times": ["search for the step's paths with the learned potential PET-MAD and D3(BJ) (98 atoms): 335 s on 16 vCPUs (AMD EPYC).", "starts for a second search with the learned potential PET-MAD and D3(BJ) (98 atoms): 121 s on 8 vCPUs (Intel Xeon).", "searches for saddles and their ends with a learned potential, and not DFT (98 atoms): 10 s on one shared H100.", "single points on a second search's paths with the learned potential PET-MAD and D3(BJ) (98 atoms): 105 s on 4 vCPUs (AMD EPYC).", "r²SCAN+rVV10 relaxation, with the learned potential PET-MAD choosing the steps (96 atoms): 344 s on 16 vCPUs (AMD EPYC).", "r²SCAN+rVV10 single point, with a search for lower electronic states (96 atoms): 7,739 s on 16 vCPUs (AMD EPYC).", "r²SCAN+rVV10 relaxation of a molecule in the DFT code, with the learned potential PET-MAD choosing the steps (2 atoms): 11 s on 8 vCPUs (AMD EPYC).", "r²SCAN+rVV10 single point of a molecule in the DFT code, with a search for lower electronic states (2 atoms): 17 s on 8 vCPUs (AMD EPYC).", "r²SCAN+rVV10 search for saddles and their ends in the DFT code, with the learned potential PET-MAD choosing the steps (98 atoms): 30,162 s on 32 vCPUs (AMD EPYC).", "r²SCAN+rVV10 single point, with a search for lower electronic states, 4 runs (98 atoms): 2,066 to 6,340 s each on 32 vCPUs (AMD EPYC, AMD EPYC 9755, Intel Xeon).", "r²SCAN+rVV10 relaxation, with the learned potential PET-MAD choosing the steps, 2 runs (98 atoms): 4,601 to 8,434 s each on 32 vCPUs (AMD EPYC, Intel Xeon 6975P-C).", "rev-vdW-DF2 single point, with a search for lower electronic states, 3 runs (96 to 98 atoms): 652 to 1,059 s each on 32 vCPUs (AMD EPYC 9755, Intel Xeon).", "RPBE single point, with a search for lower electronic states, 3 runs (96 to 98 atoms): 733 to 2,218 s each on 32 vCPUs (AMD EPYC, AMD EPYC 9755, Intel Xeon).", "rev-vdW-DF2 single point of a molecule in the DFT code, with a search for lower electronic states (2 atoms): 9 s on 8 vCPUs (AMD EPYC).", "RPBE single point of a molecule in the DFT code, with a search for lower electronic states (2 atoms): 6 s on 8 vCPUs (AMD EPYC).", "r²SCAN+rVV10 force constants by finite differences in the DFT code (98 atoms): 10,989 s on 32 vCPUs (Intel Xeon 6975P-C).", "r²SCAN+rVV10 force constants by finite differences in the DFT code (2 atoms): 25 s on 8 vCPUs (AMD EPYC).", "r²SCAN+rVV10 force constants by finite differences in the DFT code (96 atoms): 4,522 s on 16 vCPUs (Intel Xeon)."]}